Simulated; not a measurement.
{"formula": "NaSr2IO6", "space_group": "P2_1/c", "property": "phonon spectrum", "method": {"name": "harmonic phonons by finite displacements in r²SCAN", "program": "The DFT code for the forces and phonopy 4.13 for the interpolation, with our own scripts for the force constants and sums", "known_error": "In our tests of r²SCAN on insulators without moments, the highest optical frequency at Γ, without any longitudinal shift, was typically 1.3% from the measured one (91 crystals) and the entropy at 298 K 1.2% (62), with nine in ten within about 6 and 4%, but one soft polar mode was 30% too low."}, "notes": ["The force constants are from frozen waves at 8 distinct wavevectors, on a superlattice that is at least 11 Å across.", "The LO–TO splitting is from Born charges and ε∞ found by perturbation theory with r²SCAN.", "The optical frequencies at Γ are without the shift of the longitudinal modes.", "The sums over the modes are given whether or not the crystal survives to each temperature, and leave out anharmonicity and thermal expansion.", "An instability between the calculated wavevectors could be missed, as could a weak one to a uniform strain.", "The Debye temperature is that of a Debye spectrum with the same mean frequency, and can lie far from the usual one, which rests on the sound waves.", "The dispersion's lines are in the reciprocal axes of the conventional cell, and run from Γ up to the wave that doubles the primitive cell. A point with * is interpolated, which is least sure for the lowest branches, and can make a real mode imaginary. At ζ = 0 the longitudinal modes have their shift for that direction.", "Wavevectors q are in the reciprocal axes of the conventional cell.", "The values leave out spin–orbit coupling.", "The remaining notes are on the crystal's structure and ground state.", "The gap in r²SCAN is typically 20 to 30% too narrow, by our tests."], "values": {"has_imaginary_modes": false, "highest_frequency_cm-1": 748, "optical_frequencies_at_gamma_cm-1": [84, 91, 98, 105, 110, 111, 125, 127, 132, 136, 142, 145, 146, 152, 160, 161, 164, 165, 173, 212, 227, 227, 234, 245, 247, 256, 256, 292, 302, 305, 314, 330, 338, 418, 421, 424, 432, 433, 446, 447, 448, 450, 452, 469, 489, 626, 634, 634, 668, 668, 676, 678, 679, 695, 701, 718, 720], "highest_longitudinal_frequency_at_gamma_cm-1": 748, "frequencies_at_zone_boundary_cm-1": {"q = (0, 0, 1/2)": [58, 58, 61, 61, 94, 94, 106, 106, 114, 114, 124, 124, 135, 135, 155, 155, 157, 157, 166, 166, 181, 181, 221, 221, 233, 233, 245, 245, 264, 264, 299, 299, 308, 308, 332, 332, 421, 421, 433, 433, 443, 443, 452, 452, 459, 459, 488, 488, 630, 630, 653, 653, 669, 669, 677, 677, 720, 720, 735, 735], "q = (0, 1/2, 0)": [65, 65, 74, 74, 97, 97, 100, 100, 112, 112, 115, 115, 135, 135, 159, 159, 160, 160, 164, 164, 188, 188, 220, 220, 236, 236, 244, 244, 261, 261, 297, 297, 321, 321, 334, 334, 419, 419, 435, 435, 444, 444, 445, 445, 466, 466, 486, 486, 642, 642, 650, 650, 664, 664, 685, 685, 720, 720, 728, 728], "q = (0, 1/2, 1/2)": [66, 66, 75, 75, 81, 81, 99, 99, 115, 115, 118, 118, 149, 149, 150, 150, 164, 164, 169, 169, 181, 181, 215, 215, 240, 240, 245, 245, 264, 264, 296, 296, 318, 318, 332, 332, 426, 426, 431, 431, 436, 436, 446, 446, 470, 470, 482, 482, 648, 648, 653, 653, 662, 662, 665, 665, 721, 721, 739, 739], "q = (1/2, 1/2, 0)": [70, 70, 73, 73, 92, 92, 100, 100, 107, 107, 114, 114, 148, 148, 153, 153, 156, 156, 161, 161, 184, 184, 228, 228, 232, 232, 243, 243, 257, 257, 309, 309, 319, 319, 332, 332, 419, 419, 433, 433, 440, 440, 447, 447, 482, 482, 486, 486, 646, 646, 651, 651, 681, 681, 688, 688, 710, 710, 719, 719], "q = (1/2, 1/2, 1/2)": [72, 72, 74, 74, 92, 92, 99, 99, 111, 111, 112, 112, 138, 138, 148, 148, 160, 160, 161, 161, 186, 186, 229, 229, 233, 233, 240, 240, 258, 258, 304, 304, 319, 319, 335, 335, 419, 419, 438, 438, 440, 440, 448, 448, 471, 471, 494, 494, 634, 634, 673, 673, 680, 680, 692, 692, 698, 698, 718, 718], "q = (1/2, 0, 0)": [73, 74, 80, 81, 83, 91, 92, 101, 107, 113, 115, 132, 138, 145, 145, 146, 158, 160, 166, 168, 170, 173, 218, 228, 231, 237, 250, 252, 263, 265, 293, 293, 315, 316, 325, 331, 423, 427, 427, 427, 434, 435, 442, 450, 476, 477, 490, 492, 645, 646, 654, 655, 656, 660, 666, 668, 721, 722, 736, 738], "q = (1/2, 0, 1/2)": [75, 75, 81, 81, 88, 88, 102, 102, 113, 113, 117, 117, 140, 140, 146, 146, 157, 157, 164, 164, 170, 170, 227, 227, 234, 234, 252, 252, 258, 258, 303, 303, 307, 307, 331, 331, 425, 425, 428, 428, 434, 434, 447, 447, 476, 476, 494, 494, 645, 645, 648, 648, 659, 659, 685, 685, 721, 721, 728, 728]}, "dispersion_cm-1": {"(ζ, 0, 0)": {"ζ = 0": [0, 0, 0, 84, 91, 98, 105, 110, 111, 125, 127, 135, 136, 142, 146, 151, 152, 161, 164, 165, 173, 189, 212, 227, 227, 234, 247, 253, 256, 273, 291, 302, 305, 314, 330, 339, 418, 421, 425, 433, 446, 447, 448, 450, 452, 469, 489, 497, 626, 634, 634, 668, 668, 678, 679, 695, 701, 718, 720, 746], "ζ = 1/4*": [43, 52, 76, 83, 87, 93, 102, 102, 113, 115, 116, 135, 141, 143, 149, 151, 155, 157, 161, 164, 171, 172, 225, 225, 231, 233, 247, 254, 259, 269, 295, 300, 307, 314, 330, 333, 420, 422, 426, 431, 440, 441, 444, 450, 462, 476, 488, 496, 633, 639, 641, 661, 663, 666, 676, 681, 720, 721, 725, 742], "ζ = 1/2": [73, 74, 80, 81, 83, 91, 92, 101, 107, 113, 115, 132, 138, 145, 145, 146, 158, 160, 166, 168, 170, 173, 218, 228, 231, 237, 250, 252, 263, 265, 293, 293, 315, 316, 325, 331, 423, 427, 427, 427, 434, 435, 442, 450, 476, 477, 490, 492, 645, 646, 654, 655, 656, 660, 666, 668, 721, 722, 736, 738]}, "(0, ζ, 0)": {"ζ = 0": [0, 0, 0, 85, 91, 98, 105, 110, 112, 125, 127, 132, 136, 143, 145, 146, 160, 160, 161, 164, 173, 190, 212, 227, 234, 238, 245, 247, 256, 273, 292, 302, 305, 314, 331, 338, 418, 424, 432, 433, 446, 447, 447, 448, 452, 469, 482, 494, 626, 634, 634, 668, 676, 678, 679, 695, 701, 718, 720, 741], "ζ = 1/4*": [42, 45, 53, 84, 95, 98, 100, 108, 112, 114, 120, 126, 136, 142, 151, 154, 157, 158, 163, 164, 174, 194, 218, 222, 235, 238, 244, 246, 258, 269, 293, 303, 310, 320, 331, 337, 419, 422, 432, 438, 443, 444, 447, 449, 452, 476, 479, 492, 633, 637, 641, 658, 669, 674, 679, 695, 710, 718, 720, 738], "ζ = 1/2": [65, 65, 74, 74, 97, 97, 100, 100, 112, 112, 115, 115, 135, 135, 159, 159, 160, 160, 164, 164, 188, 188, 220, 220, 236, 236, 244, 244, 261, 261, 297, 297, 321, 321, 334, 334, 419, 419, 435, 435, 444, 444, 445, 445, 466, 466, 486, 486, 642, 642, 650, 650, 664, 664, 685, 685, 720, 720, 728, 728]}, "(0, 0, ζ)": {"ζ = 0": [0, 0, 0, 84, 91, 98, 107, 110, 111, 125, 127, 132, 136, 142, 146, 151, 159, 161, 164, 165, 173, 186, 212, 227, 227, 237, 245, 247, 256, 278, 291, 302, 305, 314, 330, 339, 418, 421, 432, 433, 445, 447, 448, 450, 452, 469, 488, 489, 626, 634, 634, 668, 670, 676, 678, 695, 701, 718, 720, 748], "ζ = 1/4*": [31, 32, 55, 79, 82, 97, 108, 110, 112, 120, 121, 134, 135, 138, 149, 152, 158, 162, 162, 169, 175, 185, 217, 219, 232, 236, 245, 246, 259, 273, 294, 304, 304, 312, 330, 336, 419, 421, 432, 433, 444, 445, 451, 451, 452, 466, 488, 489, 627, 633, 639, 668, 670, 674, 676, 679, 718, 719, 720, 745], "ζ = 1/2": [58, 58, 61, 61, 94, 94, 106, 106, 114, 114, 124, 124, 135, 135, 155, 155, 157, 157, 166, 166, 181, 181, 221, 221, 233, 233, 245, 245, 264, 264, 299, 299, 308, 308, 332, 332, 421, 421, 433, 433, 443, 443, 452, 452, 459, 459, 488, 488, 630, 630, 653, 653, 669, 669, 677, 677, 720, 720, 735, 735]}}, "density_of_states": {"bin_width_cm-1": 40, "percent_of_modes": [0, 5, 13, 11, 7, 7, 7, 6, 4, 0, 8, 8, 4, 0, 0, 2, 10, 4, 4]}, "mean_frequency_cm-1": 335, "mean_frequency_by_element_cm-1": {"Na": 240, "Sr": 129, "I": 282, "O": 429}, "debye_temperature_of_the_mean_frequency_K": 643, "widest_gap_cm-1": 125, "branch_groups": [{"branches": 22, "range_cm-1": [0, 194], "kinetic_energy_percent": {"Sr": 50, "O": 32, "I": 16}}, {"branches": 8, "range_cm-1": [212, 278], "kinetic_energy_percent": {"Na": 65, "O": 22, "Sr": 11}}, {"branches": 6, "range_cm-1": [291, 339], "kinetic_energy_percent": {"O": 94}}, {"branches": 12, "range_cm-1": [417, 501], "kinetic_energy_percent": {"O": 88, "I": 11}}, {"branches": 12, "range_cm-1": [626, 748], "kinetic_energy_percent": {"O": 93}}], "zero_point_energy_meV_per_atom": 62.3, "vibrational_free_energy_meV_per_atom": {"50 K": 62, "100 K": 60, "200 K": 49, "298 K": 30, "600 K": -65, "1000 K": -246}, "vibrational_entropy_J_per_K_mol_atoms": {"50 K": 1.8, "100 K": 6.3, "200 K": 15.0, "298 K": 22.1, "600 K": 37.2, "1000 K": 49.4}, "isochoric_heat_capacity_J_per_K_mol_atoms": {"50 K": 4.0, "100 K": 9.3, "200 K": 15.9, "298 K": 19.5, "600 K": 23.2, "1000 K": 24.3}, "isochoric_specific_heat_at_298_K_J_per_g_K": 0.463, "mean_on_site_force_constant_N_per_m": {"Na": 82, "Sr": 105, "I": 928, "O": 212}, "rms_displacement_along_one_axis_at_298_K_Å": {"Na": 0.091, "Sr": 0.092, "I": 0.063, "O": 0.101}, "rms_displacement_along_one_axis_at_0_K_Å": {"Na": 0.057, "Sr": 0.042, "I": 0.029, "O": 0.06}, "rms_displacement_by_axis_at_298_K_Å": {"Na": {"a": 0.092, "b": 0.092, "c": 0.091}, "Sr": {"a": 0.091, "b": 0.095, "c": 0.09}, "I": {"a": 0.062, "b": 0.064, "c": 0.061}, "O": {"a": 0.099, "b": 0.103, "c": 0.1}}}, "measured": ["The measured highest Raman-active phonon that isn't an LO mode is 725 cm⁻¹, by Raman spectroscopy, on a powder (Kubel et al., Zeitschrift für anorganische und allgemeine Chemie, 2013).", "A measured frequency includes anharmonicity, which a harmonic one leaves out, and a mode that the measurement doesn't see can lie higher.", "Measured: highest zone-centre phonon 722 cm⁻¹ (powder, Raman)."], "structure": {"cell": {"a": 5.753, "b": 5.814, "c": 9.958, "beta": 125.25}, "sites": [["Na", "2a", 0, 0, 0], ["Sr", "4e", 0.2567, 0.0376, 0.7492], ["I", "2d", 0.5, 0, 0.5], ["O", "4e", 0.203, 0.0211, 0.2752], ["O", "4e", 0.274, 0.6891, 0.0348], ["O", "4e", 0.3568, 0.2386, 0.0413]], "relaxed_in": "r²SCAN", "starting_structure": "a calculated one from the Materials Project"}, "ground_state": {"method": "r²SCAN", "program": "dft", "energy_above_hull_meV_per_atom": 0, "magnetic_order": "none"}, "notes_on_the_results": {"notes": ["The zone's boundary is listed only where a wave doubles the cell. The softest mode there has 50% of its kinetic energy on Sr, 25% on I and 22% on O.", "The remaining notes are on the crystal's structure and ground state.", "An estimate puts this formula's other structure higher. It rests on a stored DFT result in the DFT code's r²SCAN+rVV10, shifted by a fit to the scale of the DFT code's r²SCAN. Only the shift depends on a structure that a learned potential relaxed."]}, "run_times": {"this_property": ["r²SCAN single point, 37 runs (20 atoms, 32 k-points): 17 to 21 s each on 4 vCPUs (AMD EPYC), summing to 12 min.", "r²SCAN single point, 109 runs (40 atoms, 16 k-points): 9 to 17 s each on 16 vCPUs, summing to 24 min.", "r²SCAN DFPT permittivity and Born charges with their ground state (20 atoms, 36 k-points, further k-points of its own for the field's response): 16 s on 16 vCPUs (AMD EPYC).", "phonopy, phonon spectrum and thermal properties from given force constants (20 atoms): 7 s on 4 vCPUs (AMD EPYC).", "phonopy, phonon density of states from given force constants (20 atoms): 3 s on 4 vCPUs (AMD EPYC).", "phonopy, phonon dispersion from given force constants (20 atoms): 2 s on 4 vCPUs (AMD EPYC).", "Together these used 7.2 vCPU-hours."]}}